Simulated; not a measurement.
{"material": "amorphous SiO₂/largely crystalline HfO₂ with an oxide layer of 50% In and 50% Sn", "family": "dipole layers between amorphous silica and largely crystalline hafnia", "design": {"dopant": "Sn", "codopant": "In", "share": 50}, "added_cations_1e14_per_cm2": {"In": 3.63, "Sn": 3.63}, "method": "Learned potentials made this structure. NEP89 quenched the two films, and PET-MAD relaxed them, and then, with every mass set to 25 u, melted the middle of the stack at 5000 K, held it at 3200 K for 4.5 ps, cooled it to 1400 K in 9 ps and then to 100 K, and relaxed it. r²SCAN at 500 eV (PAW, Γ point, dipole correction) then relaxed it for up to 12 steps, towards 0.12 eV/Å. Atoms tagged 0 stayed where the potentials put them, and those tagged 2 moved as one body. The undoped stacks' and crystalline oxides' values were calculated beforehand in the DFT code, with the same PAW files. A threshold shift is the vacuum step of a blank, which is the same stack with a layer of HfO₂, less this stack's.", "check_against_measurements": "This method missed its check: for six elements, differences between mean shifts were 0.32 V off, where 0.25 was allowed and predicting no change gives 0.44. That supports a large change's direction, and not its size. The other quantities are unchecked. No measured shift was compared for In. No measured shift was compared for Sn.", "limits": "There is no silicon channel, gate metal or fixed charge, and the layer was put at the interface by hand. The potentials have no explicit long-range electrostatics. PET-MAD's energies favour large dipoles more than r²SCAN's do, so it probably exaggerates differences between layers. The slab's free faces can set its gap. The melt's height is fixed by an assumed volume for each oxide, which the added thickness mostly repeats.", "note": "This is one small glass. Its step scatters from glass to glass by 0.6 to 1.2 V, depending on the layer, so only the mean of many is a prediction. A state's shares are as the DFT code divides it among the atoms, and another division would give other shares.", "zero_of_the_shifts": "The blank only adds HfO₂ to HfO₂, which should shift nothing, yet its vacuum step lies 0.26 ± 0.05 V from that of the stack with no layer, for an unknown cause. So the zero of these shifts is unsure by about that much, and those from the blank were mostly more negative than the measured ones. This layer's mean shift is negative from the blank and positive from the stack with no layer, so the calculation doesn't show which way it moves a threshold.", "threshold_shift_of_all_cells_V": {"mean": -0.106, "standard_error": 0.069, "cells": 125, "mean_from_the_stack_with_no_layer": 0.149}, "r2SCAN": {"vacuum_step_hafnia_less_silica_eV": -1.453, "slab_gap_eV": 3.281, "highest_filled_state_shares": {"O": 0.96, "Si": 0.02, "Hf": 0.0, "In": 0.01, "Sn": 0.0}, "lowest_empty_state_shares": {"O": 0.55, "Si": 0.01, "Hf": 0.13, "In": 0.2, "Sn": 0.11}, "threshold_shift_V": -0.174, "largest_force_left_eV_per_angstrom": 0.228, "dopants": {"In": {"effective_coordination_number": 5.17, "oxygen_bond_angstrom": 2.184, "share_of_its_oxygens_on_Si": 0.37, "share_of_its_oxygens_on_Hf": 0.68}, "Sn": {"effective_coordination_number": 5.11, "oxygen_bond_angstrom": 2.033, "share_of_its_oxygens_on_Si": 0.26, "share_of_its_oxygens_on_Hf": 0.68}}, "Si_O_Si_bridges": 42, "oxygens_on_one_Si": 12, "O_O_bonds": 0}, "structure_from_the_learned_potentials": {"cell_angstrom": [10.5, 10.5, 29.0], "elements": "O O O Si O Si Si Si O O O O O O Si O Si Si O O O O O O Si O Si O O Si Si Si O Si O O O Si Si O O O O O O O O Si O O O Si O Si O O O O O O Si O Si O Si O Si O Si O Si O O O O O O O Hf O O O O O O Hf Hf Hf O Hf O Hf O O Hf O O O O O O O O O O Hf O O Hf O O O O Hf O Hf Hf O O O O Hf O Hf O O Hf O O O Hf Hf O O Hf Hf Hf Hf O Hf Hf O O Hf O In In O Sn In O Sn O O O O O O O O Sn Sn O O In O", "tags": "1010001111111110011110001100010101011111001110111010111000000010011100001121121121221222111112221212112112221122111122222121122111112122222122211111111111111111111111", "positions_angstrom": [[7.873, 10.232, 11.552], [4.009, 0.845, 5.753], [2.086, 1.763, 11.606], [4.506, 9.771, 5.868], [3.148, 3.468, 6.22], [2.521, 4.906, 6.816], [3.636, 2.377, 11.745], [9.236, 2.929, 9.218], [5.528, 9.102, 12.592], [1.985, 6.606, 12.093], [10.02, 2.69, 12.316], [1.869, 9.063, 12.693], [0.509, 4.998, 13.731], [7.988, 7.453, 12.195], [0.292, 3.838, 14.872], [4.399, 2.02, 8.113], [7.486, 9.611, 6.059], [4.259, 3.8, 8.94], [9.642, 9.147, 13.139], [3.788, 3.334, 10.404], [1.0, 9.916, 15.02], [7.993, 0.663, 5.918], [10.472, 0.589, 6.302], [8.596, 8.468, 5.645], [5.115, 8.447, 11.151], [7.672, 5.971, 10.07], [9.773, 7.464, 6.201], [3.448, 8.718, 5.156], [9.188, 4.302, 8.33], [2.227, 9.073, 14.288], [3.411, 1.947, 6.815], [8.413, 6.042, 11.518], [0.634, 7.739, 5.311], [0.824, 2.73, 11.296], [2.069, 1.305, 7.473], [3.547, 8.462, 10.861], [10.036, 6.002, 11.413], [8.712, 8.892, 11.824], [0.857, 5.477, 12.195], [8.196, 2.952, 10.46], [2.666, 6.396, 6.108], [0.243, 10.16, 8.698], [9.299, 8.616, 10.31], [1.441, 4.213, 11.418], [1.509, 2.757, 14.939], [9.349, 5.873, 6.128], [5.754, 9.472, 9.996], [2.102, 8.083, 11.42], [1.218, 8.104, 10.058], [8.902, 1.745, 8.196], [3.618, 9.806, 14.621], [9.834, 4.478, 6.842], [5.495, 6.837, 11.155], [8.44, 3.136, 12.067], [0.215, 2.594, 9.805], [1.863, 9.152, 6.997], [10.144, 7.732, 7.778], [6.03, 9.548, 5.286], [9.42, 3.087, 6.036], [0.948, 4.583, 6.99], [9.185, 1.55, 6.596], [3.348, 5.159, 8.174], [6.085, 6.183, 9.765], [7.209, 9.273, 7.622], [2.166, 7.961, 5.882], [5.594, 4.718, 9.209], [10.454, 8.619, 9.177], [8.09, 4.698, 12.396], [1.078, 0.036, 7.358], [4.611, 9.432, 7.465], [5.838, 8.989, 8.42], [5.655, 7.423, 8.808], [5.61, 6.055, 18.172], [2.788, 1.084, 19.644], [1.524, 4.374, 23.791], [2.796, 4.241, 19.282], [2.921, 7.824, 19.935], [3.963, 0.865, 23.841], [9.423, 0.766, 18.415], [3.875, 4.396, 16.306], [1.559, 2.628, 21.834], [5.118, 7.689, 16.315], [1.523, 0.874, 23.788], [6.776, 7.869, 23.792], [0.286, 0.912, 20.187], [5.4, 4.368, 22.318], [0.152, 4.371, 22.316], [8.069, 6.117, 23.416], [8.181, 7.841, 20.095], [6.913, 2.61, 19.627], [8.095, 0.928, 19.933], [1.722, 6.112, 19.694], [4.78, 1.228, 11.655], [3.966, 4.367, 23.842], [5.4, 0.866, 22.319], [9.213, 0.87, 23.844], [2.832, 6.521, 17.797], [1.561, 9.619, 21.834], [10.189, 7.836, 16.401], [9.216, 4.369, 23.841], [0.477, 4.375, 20.228], [0.415, 7.934, 20.203], [9.532, 2.622, 22.026], [5.63, 7.879, 20.03], [0.364, 9.694, 18.275], [8.067, 9.617, 23.417], [9.537, 9.622, 22.028], [4.284, 2.617, 22.028], [6.944, 9.616, 19.722], [3.188, 1.498, 16.714], [6.81, 6.12, 21.832], [9.535, 6.12, 22.022], [2.127, 7.574, 14.952], [3.875, 2.788, 15.178], [5.599, 9.735, 18.13], [6.883, 6.616, 16.406], [8.066, 2.619, 23.418], [4.285, 9.616, 22.026], [6.812, 9.614, 21.835], [6.775, 4.371, 23.788], [1.525, 7.868, 23.785], [4.322, 7.955, 18.34], [1.561, 6.116, 21.829], [9.604, 7.977, 18.58], [0.425, 2.208, 17.924], [4.286, 6.117, 22.025], [0.149, 0.873, 22.318], [5.59, 0.829, 20.151], [8.075, 4.342, 19.277], [5.657, 4.389, 20.155], [1.781, 9.622, 19.714], [1.416, 2.649, 19.698], [9.217, 7.867, 23.838], [7.664, 8.078, 15.27], [0.152, 7.868, 22.313], [5.404, 7.866, 22.318], [2.816, 6.116, 23.414], [2.815, 2.619, 23.417], [3.965, 7.866, 23.842], [7.06, 6.107, 19.727], [2.817, 9.616, 23.416], [6.809, 2.618, 21.836], [6.772, 0.868, 23.788], [1.294, 6.581, 16.44], [9.364, 3.138, 15.166], [7.667, 1.873, 15.364], [1.146, 1.095, 16.202], [8.305, 9.551, 18.188], [4.444, 4.403, 18.2], [8.936, 4.18, 17.267], [3.772, 3.097, 13.185], [4.282, 0.783, 18.324], [5.316, 2.579, 18.283], [0.326, 6.31, 18.298], [9.36, 0.47, 16.096], [6.926, 0.05, 14.407], [7.339, 4.789, 16.055], [5.668, 2.237, 15.393], [8.066, 2.236, 17.699], [0.348, 4.789, 16.245], [9.4, 9.186, 15.097], [6.397, 0.544, 12.509], [8.126, 6.636, 17.936], [7.471, 2.229, 12.984], [5.536, 9.051, 14.806], [3.088, 9.552, 18.105]]}, "structure_after_r2SCAN": {"cell_angstrom": [10.5, 10.5, 29.0], "elements": "O O O Si O Si Si Si O O O O O O Si O Si Si O O O O O O Si O Si O O Si Si Si O Si O O O Si Si O O O O O O O O Si O O O Si O Si O O O O O O Si O Si O Si O Si O Si O Si O O O O O O O Hf O O O O O O Hf Hf Hf O Hf O Hf O O Hf O O O O O O O O O O Hf O O Hf O O O O Hf O Hf Hf O O O O Hf O Hf O O Hf O O O Hf Hf O O Hf Hf Hf Hf O Hf Hf O O Hf O In In O Sn In O Sn O O O O O O O O Sn Sn O O In O", "tags": "1010001111111110011110001100010101011111001110111010111000000010011100001121121121221222111112221212112112221122111122222121122111112122222122211111111111111111111111", "positions_angstrom": [[7.781, 10.396, 11.376], [4.009, 0.845, 5.753], [1.943, 1.847, 11.637], [4.506, 9.771, 5.868], [3.148, 3.468, 6.22], [2.521, 4.906, 6.816], [3.489, 2.453, 11.634], [9.195, 2.944, 9.208], [5.421, 9.236, 12.535], [1.93, 6.774, 12.056], [9.859, 2.794, 12.292], [1.622, 9.331, 12.397], [0.278, 5.466, 13.694], [7.843, 7.578, 12.017], [-0.052, 4.138, 14.646], [4.399, 2.02, 8.113], [7.486, 9.611, 6.059], [4.215, 3.799, 8.896], [9.383, 9.255, 13.049], [3.552, 3.363, 10.278], [0.634, 10.387, 14.617], [7.993, 0.663, 5.918], [10.472, 0.589, 6.302], [8.596, 8.468, 5.645], [5.05, 8.49, 11.127], [7.605, 6.002, 9.978], [9.773, 7.464, 6.201], [3.448, 8.718, 5.156], [9.188, 4.302, 8.33], [1.852, 9.507, 14.017], [3.411, 1.947, 6.815], [8.345, 6.168, 11.404], [0.634, 7.739, 5.311], [0.704, 2.839, 11.339], [2.069, 1.305, 7.473], [3.497, 8.542, 10.799], [9.961, 6.177, 11.266], [8.574, 9.02, 11.667], [0.75, 5.706, 12.122], [8.1, 3.014, 10.396], [2.666, 6.396, 6.108], [0.243, 10.16, 8.698], [9.245, 8.701, 10.223], [1.295, 4.328, 11.538], [1.212, 3.123, 14.618], [9.349, 5.873, 6.128], [5.732, 9.494, 9.977], [2.026, 8.217, 11.308], [1.192, 8.066, 9.935], [8.902, 1.745, 8.196], [3.269, 10.236, 14.349], [9.834, 4.478, 6.842], [5.407, 6.867, 11.15], [8.304, 3.265, 11.994], [0.166, 2.678, 9.829], [1.863, 9.152, 6.997], [10.144, 7.732, 7.778], [6.03, 9.548, 5.286], [9.42, 3.087, 6.036], [0.948, 4.583, 6.99], [9.185, 1.55, 6.596], [3.348, 5.159, 8.174], [6.006, 6.183, 9.771], [7.209, 9.273, 7.622], [2.166, 7.961, 5.882], [5.539, 4.692, 9.27], [10.423, 8.632, 9.13], [8.034, 4.843, 12.314], [1.078, 0.036, 7.358], [4.611, 9.432, 7.465], [5.838, 8.989, 8.42], [5.655, 7.423, 8.808], [4.989, 6.306, 17.759], [2.155, 1.354, 19.267], [0.822, 4.682, 23.332], [2.157, 4.548, 18.824], [2.255, 8.085, 19.488], [3.261, 1.173, 23.382], [8.845, 1.068, 18.024], [3.719, 4.67, 15.895], [0.858, 2.935, 21.376], [4.514, 7.909, 15.952], [0.821, 1.182, 23.329], [6.074, 8.177, 23.333], [-0.378, 1.248, 19.751], [4.699, 4.676, 21.859], [-0.549, 4.679, 21.857], [7.367, 6.425, 22.957], [7.518, 8.165, 19.631], [6.345, 2.918, 19.216], [7.428, 1.196, 19.5], [1.021, 6.413, 19.218], [4.642, 1.321, 11.539], [3.264, 4.675, 23.383], [4.699, 1.174, 21.86], [8.512, 1.178, 23.385], [2.128, 6.831, 17.325], [0.86, 9.927, 21.375], [9.572, 8.212, 15.979], [8.515, 4.677, 23.382], [-0.186, 4.668, 19.749], [-0.253, 8.2, 19.75], [8.83, 2.93, 21.567], [4.958, 8.197, 19.553], [-0.249, 9.97, 17.896], [7.365, 9.925, 22.958], [8.835, 9.93, 21.569], [3.582, 2.925, 21.569], [6.299, 9.911, 19.243], [2.61, 1.892, 16.477], [6.109, 6.428, 21.374], [8.833, 6.427, 21.564], [1.707, 8.021, 14.697], [3.501, 2.979, 14.923], [5.005, 10.038, 17.592], [6.202, 6.663, 15.959], [7.364, 2.927, 22.96], [3.584, 9.924, 21.567], [6.11, 9.921, 21.376], [6.074, 4.679, 23.33], [0.823, 8.176, 23.326], [3.673, 8.22, 17.853], [0.86, 6.424, 21.37], [8.948, 8.286, 18.118], [-0.167, 2.558, 17.53], [3.584, 6.425, 21.567], [-0.552, 1.18, 21.859], [4.92, 1.077, 19.71], [7.457, 4.69, 19.009], [4.974, 4.693, 19.717], [1.165, 9.885, 19.293], [0.83, 2.941, 19.27], [8.515, 8.175, 23.379], [7.01, 8.231, 15.01], [-0.549, 8.176, 21.854], [4.702, 8.174, 21.86], [2.115, 6.424, 22.955], [2.114, 2.926, 22.958], [3.264, 8.174, 23.383], [6.404, 6.44, 19.299], [2.115, 9.923, 22.957], [6.107, 2.925, 21.377], [6.071, 1.176, 23.33], [0.649, 6.946, 15.928], [9.05, 3.386, 14.772], [7.204, 2.444, 15.159], [0.592, 1.469, 15.82], [7.682, 9.876, 17.717], [3.872, 4.641, 17.864], [8.58, 4.595, 17.128], [3.665, 3.309, 12.98], [3.69, 1.06, 17.964], [4.771, 2.844, 17.901], [-0.402, 6.584, 17.833], [8.922, 0.829, 15.84], [6.853, 0.238, 14.276], [6.946, 4.839, 15.733], [5.194, 2.085, 15.167], [7.58, 2.65, 17.398], [-0.079, 5.004, 16.052], [8.598, 9.587, 14.821], [6.281, 0.648, 12.332], [7.455, 6.898, 17.477], [7.202, 2.422, 12.828], [5.139, 9.495, 14.765], [2.495, 9.855, 17.71]]}, "run_times": ["melt and quench of 2 cells with the learned potential PET-MAD, 64 runs (166 atoms): 2,500 to 6,075 s each on 4 vCPUs (AMD EPYC, Intel Xeon).", "r²SCAN relaxation, 127 runs (166 atoms): 131 to 1,155 s each on 16 vCPUs (AMD EPYC, Intel Xeon).", "HSE06 single point, 4 runs (166 atoms): 437 to 1,219 s each on 16 vCPUs (AMD EPYC, Intel Xeon)."]}